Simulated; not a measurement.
{"formula": "CuV6O15", "space_group": "P-1", "property": "surface energy and work function", "of": {"face": "(0 0 1)", "terminations": ["Cu, with 2 O at 0.93 Å, half a plane of O at 1.43 Å and 2 O at 1.59 Å beneath it as cut", "half a plane of O, with 2 V at 1.77 Å, O at 1.89 Å, O at 2.01 Å, O at 2.20 Å, O at 2.31 Å, O at 3.03 Å, O at 3.15 Å, O at 3.34 Å, O at 3.46 Å, 2 V at 3.57 Å, Cu at 3.94 Å, 2 O at 4.86 Å, 2 O at 5.36 Å, 2 O at 5.52 Å, 2 V at 6.32 Å and V2O2 at 6.63 Å beneath it as cut"]}, "method": {"name": "r²SCAN on a slab", "program": "dft", "known_error": "In our r²SCAN tests on four faces of Fe and Ni, work functions were 0.25 to 1.0 eV too low, and Fe's mean surface energy matched measurement; other magnets' are untested."}, "notes": ["The slab was started in the crystal's magnetic order, and no other was tried at the face.", "The surface stress is rough: in our test on one face of a metal, it went from 0.8 to 1.9 N/m with the mesh and the thickness.", "The cut isn't flat, but goes round some atoms.", "The cut breaks 5.5 V–O (1.79 to 2.19 Å) and 3.7 Cu–O (1.87 to 2.10 Å) bonds per nm², for the two new faces together.", "The slab's two sides differ, so its energy and stress are their means, and any pair of numbers is in the order of the terminations.", "The slab's atoms weren't shaken in DFT, so any distortion that orders the orbitals at the face may have been missed. In our tests with a U on six faces whose ions have a choice of orbitals, shaking lowered two surface energies, by 12 and 23%.", "The slab is bare and stoichiometric. A learned potential (PET-OMat) chose its cut and starting positions, from which r²SCAN relaxed it, with its middle held. A reconstruction may have been missed, and no other thickness was tried.", "The remaining notes are on the crystal's structure and ground state.", "r²SCAN binds monovalent Cu in oxides too weakly against divalent Cu and the metal, by about 0.1 eV for each Cu atom in our test against measurement. So it makes Cu₂O unstable against CuO and Cu, though the real one is stable.", "Without a U, r²SCAN can turn an insulating oxide or halide with moments into a metal.", "r²SCAN can give a metal moments that are too large, or that the real one lacks, and can choose the wrong order."], "caution": "Some of these results are doubtful; see the notes after them.", "values": {"mean_surface_energy_J_per_m2": 0.77, "work_function_eV": [5.84, 7.1], "mean_tensile_surface_stress_averaged_over_directions_N_per_m": -0.6, "outer_atoms_move_out_from_slab_middle_A": [{"Cu": -0.78}, {"O": 0.15}]}, "structure": {"cell": {"a": 7.193, "b": 7.718, "c": 10.051, "alpha": 105.76, "beta": 90.57, "gamma": 103.09}, "sites": [["Cu", "2i", 0.192, 0.033, 0.369], ["V", "2i", 0.0599, 0.2234, 0.1219], ["V", "2i", 0.138, 0.5853, 0.4079], ["V", "2i", 0.1687, 0.665, 0.0912], ["V", "2i", 0.3298, 0.324, 0.9005], ["V", "2i", 0.3566, 0.433, 0.5947], ["V", "2i", 0.4437, 0.7759, 0.8786], ["O", "1a", 0, 0, 0], ["O", "1d", 0.5, 0, 0], ["O", "2i", 0.0698, 0.1881, 0.2734], ["O", "2i", 0.0953, 0.3783, 0.9521], ["O", "2i", 0.1244, 0.5058, 0.5816], ["O", "2i", 0.1323, 0.5227, 0.2229], ["O", "2i", 0.1685, 0.8061, 0.4508], ["O", "2i", 0.1815, 0.7336, 0.9133], ["O", "2i", 0.2137, 0.8677, 0.2011], ["O", "2i", 0.2735, 0.1281, 0.7923], ["O", "2i", 0.283, 0.2109, 0.5373], ["O", "2i", 0.3165, 0.2645, 0.0804], ["O", "2i", 0.3709, 0.4801, 0.779], ["O", "2i", 0.3787, 0.5287, 0.4308], ["O", "2i", 0.4093, 0.6304, 0.0527], ["O", "2i", 0.4617, 0.8031, 0.7273]], "relaxed_in": "r²SCAN", "starting_structure": "a calculated one from the Alexandria database", "slab": {"atoms": 88, "thickness_A": 19.3, "surface_cell": {"a": 7.19, "b": 7.72, "gamma": 103.1}}}, "ground_state": {"method": "r²SCAN", "program": "dft", "energy_above_hull_meV_per_atom": 6, "magnetic_order": "ferrimagnetic", "kind_of_order_is_decided_in_this_method": false}, "notes_on_the_results": {"notes": ["In r²SCAN+U (U = 1 eV on V) the crystal has a gap of 0.22 eV. Here it's relaxed and cut without the U, which our slabs keep only for closed shells, or for magnets with a clear gap. The slab's d or f electrons may still have settled in other orbitals than the crystal's, which isn't checked directly.", "Another cut of this face gives 0.78 J/m², as the mean of its two sides.", "The remaining notes are on the crystal's structure and ground state.", "The crystal's relaxation began in space group P1 with 44 atoms in the primitive cell, and ended within 0.03 Å of the higher symmetry of space group P-1.", "The magnetic order is undecided, since the lowest states are too close to rank with confidence.", "The ground state's Fermi level lies about 0.5 eV above a gap of about 0.7 eV, with 6 electrons between them for every 44 atoms."]}, "run_times": {"this_property": ["The learned potential PET-OMat, first guess at the structure, which DFT may not use (44 atoms): 27 s on 4 vCPUs (AMD EPYC).", "The learned potential PET-OMat, screening and relaxations of candidate slabs, 4 runs: from 2.9 min (at most 96 atoms, 1 face) to 11 min (at most 164 atoms, 5 faces) on 16 vCPUs (AMD EPYC), summing to 29 min.", "r²SCAN relaxation in a fixed cell (132 atoms, 18 k-points, spin-polarised, cell with vacuum, 9 steps): 15 min on 32 vCPUs (AMD EPYC).", "r²SCAN relaxation in a fixed cell, 4 runs (88 atoms, spin-polarised, cell with vacuum): from 13 min (24 k-points, 8 steps) to 24 min (30 k-points, 16 steps) on 16 vCPUs (AMD EPYC), summing to 63 min.", "r²SCAN single point (132 atoms, 32 k-points, spin-polarised, cell with vacuum): 9.4 min on 32 vCPUs (AMD EPYC).", "r²SCAN single point, 7 runs (spin-polarised): from 7.7 min (44 atoms, 392 k-points) to 17 min (88 atoms, 48 k-points, cell with vacuum) on 16 vCPUs, summing to 78 min.", "Together these used 58 vCPU-hours.", "These runs were for 5 cuts of its faces together."]}}